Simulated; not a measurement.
{"material": "amorphous Si₀.₉Y₀.₁O₁.₆₇N₀.₁₉ on 3C-SiC", "family": "amorphous insulators on silicon, germanium and other cubic channels", "design": {"channel": "3C-SiC", "host": "Si", "guest": "Y", "share": 0.1, "nitrogen": 0.1}, "what": "one periodic stack of amorphous Si₀.₉Y₀.₁O₁.₆₇N₀.₁₉ and 3C-SiC(001), with two interfaces", "formula": "Y3C60N7O68Si97", "method": "A stack is periodic, with two abrupt interfaces on 3C-SiC(001), and has no native oxide, interlayer, hydrogen or fixed charge. Both of the channel's faces end in Si. The insulator has just enough extra anions to take the electrons of the faces' cut bonds. The insulator was melted and quenched between the faces by the learned potential PET-MAD, with every mass set to 25 u, under restraints that keep the channel whole, its back bonds free of anions, the anions apart and the film unpolarised. Then r²SCAN relaxed it for up to about eight steps at one k-point, with the channel's inner planes held, and lined up the two sides by the potentials at their atoms. The insulator's edges are medians over 6 cells of the glass alone, which PET-MAD quenched and r²SCAN relaxed. They are from PBE0 with 1/ε∞ of exact exchange, in one snapshot of PET-MAD's zero-point and 300 K vibrations. The channel's edges are HSE06's at r²SCAN's lattice, with the valence edge raised as spin–orbit coupling raises r²SCAN's. The code is our DFT code, but for the channel's lattice and spin–orbit shift and the glass's ε∞, which are VASP's.", "check_against_measurements": {"summary": "This method failed its check, against internal photoemission from one group on 12 channels and photoemission from seven groups on silicon. Between channels, a change in the insulator's conduction edge over the channel's valence edge was 0.68 eV off (root mean square), where 0.5 was allowed and predicting no change gives 0.70. A change of insulator was 0.69 eV off for electrons, against 0.64, and 0.87 for holes, against 0.92. Without silica, both were about twice as far off as predicting no change. Against internal photoemission, the conduction edges of insulators other than silica lay 0.5 eV too low on silicon, on average, and 0.5 eV too high on germanium. Barriers for holes were 0.7 eV too high on average, and Al₂O₃'s and HfO₂'s on silicon 0.9 to 2.3 eV too high. Nine of the alloy channels weren't compared, SiGe among them. The channel's gap, which the barrier for electrons subtracts, is unchecked, as are the density, the permittivity and the bonds.", "properties": {}}, "caveats": ["The potential feels no long-range field, and it sets where the ions near the interface end up, and so the interface's dipole. Melting eight pairs again in r²SCAN moved their mean barriers by up to 0.7 eV, and the standard errors leave that out.", "A stack has a gap if r²SCAN gives it over 0.3 eV at its one k-point. The others are averaged in, and the mean is unsound if they are the majority.", "By our own rule, a cell is partly crystallised if its cations' strongest Bragg peak is over half a perfect crystal's. Glassy ones have 0.15 to 0.4 of it, and some lie between.", "The hybrid's gaps of these glasses can miss those of real films by about 2 eV either way. Silica's is 9.9 eV against a measured 8.9 (Afanas'ev and Stesmans, 2000)."], "against_photoemission": "This very pair wasn't compared. In the check's SiO₂ on 3C-SiC, the insulator's conduction edge over the channel's valence edge is within 0.1 eV of one group's measured value, and the barrier for holes is 1.09 eV above what follows from that group's gap of the insulator. Nitrogen moves the valence edge, and this design may miss by another amount.", "this_stack": {"electron_barrier_ev": 2.76, "hole_barrier_ev": 2.893, "r2scan_gap_at_one_k_point_ev": 2.627}, "mean_of_all_stacks": {"electron_barrier_ev": 3.096, "hole_barrier_ev": 2.561, "percent_with_a_gap": 100.0}, "partly_crystallised": false, "strongest_bragg_peak_of_the_cations": 0.202, "mean_atom_of_the_channel_faces": {"bonds_to_insulator_anions": 2.0, "bonds_to_insulator_cations": 0.05, "bonds_along_the_face": 0.0, "share_with_under_four_bonds": 0.0}, "largest_force_left_ev_angstrom": 0.122, "quench_ps": 13.8, "structure_from_learned_potential": {"lattice_angstrom": [[8.708, 4.354, 0.0], [-4.354, 8.708, 0.0], [0.0, 0.0, 30.72]], "sites_fractional": [["Si", 0.0182, 0.0082, 0.4193], ["Si", 0.303, 0.1037, 0.4231], ["Si", 0.1589, 0.4008, 0.4295], ["Si", 0.5168, 0.5, 0.4274], ["Si", 0.3684, 0.7968, 0.4287], ["Si", 0.7348, 0.9056, 0.4307], ["Si", 0.5937, 0.1991, 0.4237], ["Si", 0.8794, 0.2923, 0.4206], ["Si", 0.8075, 0.602, 0.4251], ["Si", 0.0869, 0.698, 0.4203], ["C", 0.2468, 0.2595, 0.3927], ["C", 0.3487, 0.9481, 0.3901], ["C", 0.4482, 0.6511, 0.3944], ["C", 0.55, 0.3516, 0.3892], ["C", 0.6518, 0.0438, 0.3927], ["C", 0.7517, 0.7536, 0.3918], ["C", 0.8442, 0.4506, 0.3884], ["C", 0.9487, 0.1513, 0.3863], ["C", 0.0512, 0.8514, 0.3864], ["C", 0.1415, 0.5453, 0.389], ["Si", 0.1005, 0.2037, 0.3538], ["Si", 0.2019, 0.8997, 0.353], ["Si", 0.2983, 0.597, 0.3557], ["Si", 0.3975, 0.3039, 0.3553], ["Si", 0.5015, 0.9961, 0.3556], ["Si", 0.5988, 0.703, 0.3564], ["Si", 0.6971, 0.4006, 0.3533], ["Si", 0.7981, 0.0972, 0.3537], ["Si", 0.8987, 0.8012, 0.3535], ["Si", 0.9955, 0.4977, 0.3531], ["C", 0.15, 0.05, 0.3189], ["C", 0.45, 0.15, 0.3189], ["C", 0.35, 0.45, 0.3189], ["C", 0.65, 0.55, 0.3189], ["C", 0.55, 0.85, 0.3189], ["C", 0.85, 0.95, 0.3189], ["C", 0.75, 0.25, 0.3189], ["C", 0.05, 0.35, 0.3189], ["C", 0.95, 0.65, 0.3189], ["C", 0.25, 0.75, 0.3189], ["Si", 0.0, 0.0, 0.2835], ["Si", 0.3, 0.1, 0.2835], ["Si", 0.2, 0.4, 0.2835], ["Si", 0.5, 0.5, 0.2835], ["Si", 0.4, 0.8, 0.2835], ["Si", 0.7, 0.9, 0.2835], ["Si", 0.6, 0.2, 0.2835], ["Si", 0.9, 0.3, 0.2835], ["Si", 0.8, 0.6, 0.2835], ["Si", 0.1, 0.7, 0.2835], ["C", 0.25, 0.25, 0.248], ["C", 0.35, 0.95, 0.248], ["C", 0.45, 0.65, 0.248], ["C", 0.55, 0.35, 0.248], ["C", 0.65, 0.05, 0.248], ["C", 0.75, 0.75, 0.248], ["C", 0.85, 0.45, 0.248], ["C", 0.95, 0.15, 0.248], ["C", 0.05, 0.85, 0.248], ["C", 0.15, 0.55, 0.248], ["Si", 0.1, 0.2, 0.2126], ["Si", 0.2, 0.9, 0.2126], ["Si", 0.3, 0.6, 0.2126], ["Si", 0.4, 0.3, 0.2126], ["Si", 0.5, 1.0, 0.2126], ["Si", 0.6, 0.7, 0.2126], ["Si", 0.7, 0.4, 0.2126], ["Si", 0.8, 0.1, 0.2126], ["Si", 0.9, 0.8, 0.2126], ["Si", 1.0, 0.5, 0.2126], ["C", 0.15, 0.05, 0.1772], ["C", 0.45, 0.15, 0.1772], ["C", 0.35, 0.45, 0.1772], ["C", 0.65, 0.55, 0.1772], ["C", 0.55, 0.85, 0.1772], ["C", 0.85, 0.95, 0.1772], ["C", 0.75, 0.25, 0.1772], ["C", 0.05, 0.35, 0.1772], ["C", 0.95, 0.65, 0.1772], ["C", 0.25, 0.75, 0.1772], ["Si", 0.0, 0.0, 0.1417], ["Si", 0.3, 0.1, 0.1417], ["Si", 0.2, 0.4, 0.1417], ["Si", 0.5, 0.5, 0.1417], ["Si", 0.4, 0.8, 0.1417], ["Si", 0.7, 0.9, 0.1417], ["Si", 0.6, 0.2, 0.1417], ["Si", 0.9, 0.3, 0.1417], ["Si", 0.8, 0.6, 0.1417], ["Si", 0.1, 0.7, 0.1417], ["C", 0.25, 0.25, 0.1063], ["C", 0.35, 0.95, 0.1063], ["C", 0.45, 0.65, 0.1063], ["C", 0.55, 0.35, 0.1063], ["C", 0.65, 0.05, 0.1063], ["C", 0.75, 0.75, 0.1063], ["C", 0.85, 0.45, 0.1063], ["C", 0.95, 0.15, 0.1063], ["C", 0.05, 0.85, 0.1063], ["C", 0.15, 0.55, 0.1063], ["Si", 0.098, 0.1992, 0.0716], ["Si", 0.1952, 0.8962, 0.0693], ["Si", 0.2999, 0.5966, 0.071], ["Si", 0.4015, 0.2974, 0.0718], ["Si", 0.5002, 0.9991, 0.0712], ["Si", 0.6, 0.702, 0.0708], ["Si", 0.6981, 0.4052, 0.0712], ["Si", 0.7974, 0.1044, 0.0712], ["Si", 0.9016, 0.804, 0.0691], ["Si", 0.9994, 0.5033, 0.0711], ["C", 0.1421, 0.0488, 0.0337], ["C", 0.4495, 0.1481, 0.0359], ["C", 0.3526, 0.4441, 0.0365], ["C", 0.6495, 0.5554, 0.0344], ["C", 0.5493, 0.8507, 0.035], ["C", 0.8456, 0.9578, 0.0345], ["C", 0.7461, 0.2573, 0.0362], ["C", 0.0491, 0.351, 0.0376], ["C", 0.9503, 0.653, 0.0322], ["C", 0.2458, 0.7419, 0.0336], ["Si", 0.98, 0.0364, 0.9979], ["Si", 0.3001, 0.0919, 0.0023], ["Si", 0.2053, 0.379, 0.0034], ["Si", 0.4984, 0.4997, 0.001], ["Si", 0.3985, 0.7948, 0.0014], ["Si", 0.6953, 0.9084, 0.9991], ["Si", 0.5977, 0.2046, 0.0011], ["Si", 0.8935, 0.3221, 0.0029], ["Si", 0.7947, 0.6113, 0.9976], ["Si", 0.11, 0.6627, 0.9957], ["O", 0.0728, 0.9439, 0.7287], ["Y", 0.3879, 0.7354, 0.6273], ["Si", 0.399, 0.6971, 0.7725], ["O", 0.4667, 0.0374, 0.822], ["Si", 0.762, 0.8863, 0.5294], ["Si", 0.8215, 0.5823, 0.7848], ["N", 0.7376, 0.7628, 0.9657], ["Si", 0.5627, 0.3905, 0.5918], ["O", 0.0878, 0.7278, 0.9486], ["O", 0.0542, 0.4568, 0.6892], ["O", 0.239, 0.0712, 0.7744], ["Si", 0.3377, 0.1392, 0.8095], ["O", 0.8924, 0.792, 0.892], ["O", 0.5306, 0.4579, 0.8375], ["O", 0.5175, 0.7904, 0.7515], ["O", 0.6962, 0.3798, 0.6268], ["O", 0.5471, 0.2395, 0.5697], ["O", 0.1366, 0.2012, 0.7085], ["O", 0.7653, 0.8325, 0.7111], ["O", 0.7396, 0.2464, 0.4489], ["Si", 0.9372, 0.6674, 0.5719], ["O", 0.5479, 0.3518, 0.9761], ["O", 0.6386, 0.6526, 0.8897], ["O", 0.4327, 0.0517, 0.903], ["O", 0.6869, 0.6498, 0.8067], ["N", 0.4353, 0.4619, 0.622], ["O", 0.2215, 0.7404, 0.447], ["O", 0.2538, 0.4802, 0.5586], ["O", 0.5119, 0.2406, 0.6809], ["Si", 0.059, 0.225, 0.5803], ["O", 0.7064, 0.1101, 0.6388], ["O", 0.7944, 0.7358, 0.553], ["Si", 0.599, 0.818, 0.7069], ["N", 0.0251, 0.7195, 0.693], ["O", 0.0142, 0.3324, 0.4481], ["O", 0.1565, 0.0558, 0.4469], ["O", 0.0857, 0.2967, 0.5339], ["O", 0.6719, 0.1623, 0.8567], ["Si", 0.0604, 0.9318, 0.5516], ["O", 0.884, 0.9656, 0.4462], ["Y", 0.7933, 0.2467, 0.8039], ["O", 0.2524, 0.2361, 0.9761], ["O", 0.0018, 0.5591, 0.537], ["O", 0.4353, 0.5324, 0.7572], ["O", 0.27, 0.8371, 0.6747], ["O", 0.56, 0.6919, 0.6738], ["O", 0.6916, 0.865, 0.4812], ["O", 0.9413, 0.1875, 0.976], ["O", 0.9042, 0.2557, 0.6701], ["O", 0.3778, 0.2887, 0.7916], ["Si", 0.164, 0.8137, 0.7133], ["O", 0.8461, 0.4622, 0.9749], ["O", 0.1838, 0.8971, 0.5186], ["Si", 0.2739, 0.0366, 0.8876], ["O", 0.6473, 0.0586, 0.9757], ["O", 0.1878, 0.4768, 0.4762], ["Si", 0.8808, 0.7212, 0.724], ["O", 0.8921, 0.2346, 0.5868], ["Si", 0.5707, 0.6203, 0.8428], ["Si", 0.584, 0.4936, 0.5001], ["O", 0.6258, 0.3499, 0.7623], ["Si", 0.7319, 0.7822, 0.9081], ["O", 0.4307, 0.699, 0.8251], ["Si", 0.5642, 0.0442, 0.8678], ["Si", 0.7996, 0.2421, 0.6299], ["O", 0.7879, 0.5716, 0.729], ["O", 0.8732, 0.4477, 0.8076], ["Si", 0.0661, 0.2994, 0.6736], ["O", 0.6187, 0.4865, 0.5507], ["N", 0.6748, 0.5566, 0.4578], ["Si", 0.5209, 0.0735, 0.569], ["O", 0.4656, 0.0347, 0.6178], ["O", 0.4021, 0.0412, 0.5343], ["O", 0.2497, 0.1623, 0.8543], ["O", 0.3457, 0.9437, 0.9781], ["O", 0.9644, 0.1479, 0.7749], ["N", 0.1469, 0.3107, 0.6222], ["O", 0.3966, 0.7825, 0.56], ["Si", 0.2653, 0.4432, 0.61], ["O", 0.9244, 0.7133, 0.7755], ["Y", 0.5806, 0.4507, 0.6934], ["Si", 0.0952, 0.0961, 0.7486], ["O", 0.2485, 0.739, 0.7547], ["Si", 0.0475, 0.5905, 0.658], ["Si", 0.5513, 0.0964, 0.6604], ["O", 0.9122, 0.9606, 0.5291], ["Si", 0.493, 0.4038, 0.7889], ["O", 0.4248, 0.8491, 0.4755], ["O", 0.6478, 0.9109, 0.8867], ["O", 0.1006, 0.0648, 0.5805], ["O", 0.9302, 0.5884, 0.6194], ["O", 0.2007, 0.5854, 0.6341], ["O", 0.0411, 0.7951, 0.5815], ["Si", 0.1286, 0.4556, 0.5246], ["O", 0.6563, 0.9826, 0.5566], ["O", 0.5476, 0.968, 0.6929], ["N", 0.4484, 0.4399, 0.4744], ["O", 0.446, 0.6469, 0.9762], ["Si", 0.3507, 0.8854, 0.5224], ["N", 0.1604, 0.9225, 0.8917], ["O", 0.4494, 0.1471, 0.4478], ["Si", 0.0315, 0.8494, 0.9176], ["O", 0.1607, 0.5126, 0.9758], ["O", 0.9699, 0.9541, 0.9535], ["O", 0.9508, 0.6543, 0.4488]]}, "structure_after_r2scan": {"lattice_angstrom": [[8.708, 4.354, 0.0], [-4.354, 8.708, 0.0], [0.0, 0.0, 30.72]], "sites_fractional": [["Si", 0.0189, 0.0088, 0.4196], ["Si", 0.3034, 0.1026, 0.4231], ["Si", 0.1619, 0.3981, 0.4276], ["Si", 0.5202, 0.4976, 0.4281], ["Si", 0.3737, 0.7934, 0.4274], ["Si", 0.7383, 0.9021, 0.4316], ["Si", 0.5952, 0.1983, 0.424], ["Si", 0.8823, 0.2931, 0.4208], ["Si", 0.8127, 0.6021, 0.4243], ["Si", 0.0913, 0.6982, 0.4204], ["C", 0.2474, 0.2579, 0.3922], ["C", 0.3496, 0.9469, 0.3902], ["C", 0.45, 0.648, 0.3941], ["C", 0.5514, 0.3505, 0.3895], ["C", 0.6526, 0.0418, 0.3936], ["C", 0.7542, 0.7532, 0.3919], ["C", 0.8465, 0.4503, 0.3882], ["C", 0.9504, 0.152, 0.3864], ["C", 0.0521, 0.8516, 0.387], ["C", 0.1433, 0.5453, 0.3887], ["Si", 0.1008, 0.2035, 0.3536], ["Si", 0.2024, 0.8996, 0.3532], ["Si", 0.2995, 0.5967, 0.3555], ["Si", 0.3987, 0.3035, 0.3553], ["Si", 0.5021, 0.996, 0.3559], ["Si", 0.6004, 0.702, 0.3564], ["Si", 0.6982, 0.4007, 0.3534], ["Si", 0.7991, 0.0967, 0.3543], ["Si", 0.8999, 0.8018, 0.3537], ["Si", 0.9968, 0.4979, 0.353], ["C", 0.15, 0.05, 0.3189], ["C", 0.45, 0.15, 0.3189], ["C", 0.35, 0.45, 0.3189], ["C", 0.65, 0.55, 0.3189], ["C", 0.55, 0.85, 0.3189], ["C", 0.85, 0.95, 0.3189], ["C", 0.75, 0.25, 0.3189], ["C", 0.05, 0.35, 0.3189], ["C", 0.95, 0.65, 0.3189], ["C", 0.25, 0.75, 0.3189], ["Si", 0.0, 0.0, 0.2835], ["Si", 0.3, 0.1, 0.2835], ["Si", 0.2, 0.4, 0.2835], ["Si", 0.5, 0.5, 0.2835], ["Si", 0.4, 0.8, 0.2835], ["Si", 0.7, 0.9, 0.2835], ["Si", 0.6, 0.2, 0.2835], ["Si", 0.9, 0.3, 0.2835], ["Si", 0.8, 0.6, 0.2835], ["Si", 0.1, 0.7, 0.2835], ["C", 0.25, 0.25, 0.248], ["C", 0.35, 0.95, 0.248], ["C", 0.45, 0.65, 0.248], ["C", 0.55, 0.35, 0.248], ["C", 0.65, 0.05, 0.248], ["C", 0.75, 0.75, 0.248], ["C", 0.85, 0.45, 0.248], ["C", 0.95, 0.15, 0.248], ["C", 0.05, 0.85, 0.248], ["C", 0.15, 0.55, 0.248], ["Si", 0.1, 0.2, 0.2126], ["Si", 0.2, 0.9, 0.2126], ["Si", 0.3, 0.6, 0.2126], ["Si", 0.4, 0.3, 0.2126], ["Si", 0.5, 1.0, 0.2126], ["Si", 0.6, 0.7, 0.2126], ["Si", 0.7, 0.4, 0.2126], ["Si", 0.8, 0.1, 0.2126], ["Si", 0.9, 0.8, 0.2126], ["Si", 1.0, 0.5, 0.2126], ["C", 0.15, 0.05, 0.1772], ["C", 0.45, 0.15, 0.1772], ["C", 0.35, 0.45, 0.1772], ["C", 0.65, 0.55, 0.1772], ["C", 0.55, 0.85, 0.1772], ["C", 0.85, 0.95, 0.1772], ["C", 0.75, 0.25, 0.1772], ["C", 0.05, 0.35, 0.1772], ["C", 0.95, 0.65, 0.1772], ["C", 0.25, 0.75, 0.1772], ["Si", 0.0, 0.0, 0.1417], ["Si", 0.3, 0.1, 0.1417], ["Si", 0.2, 0.4, 0.1417], ["Si", 0.5, 0.5, 0.1417], ["Si", 0.4, 0.8, 0.1417], ["Si", 0.7, 0.9, 0.1417], ["Si", 0.6, 0.2, 0.1417], ["Si", 0.9, 0.3, 0.1417], ["Si", 0.8, 0.6, 0.1417], ["Si", 0.1, 0.7, 0.1417], ["C", 0.25, 0.25, 0.1063], ["C", 0.35, 0.95, 0.1063], ["C", 0.45, 0.65, 0.1063], ["C", 0.55, 0.35, 0.1063], ["C", 0.65, 0.05, 0.1063], ["C", 0.75, 0.75, 0.1063], ["C", 0.85, 0.45, 0.1063], ["C", 0.95, 0.15, 0.1063], ["C", 0.05, 0.85, 0.1063], ["C", 0.15, 0.55, 0.1063], ["Si", 0.0981, 0.199, 0.0715], ["Si", 0.1961, 0.8965, 0.0694], ["Si", 0.3005, 0.5968, 0.0711], ["Si", 0.4017, 0.2977, 0.0717], ["Si", 0.5007, 0.999, 0.071], ["Si", 0.6003, 0.7019, 0.0707], ["Si", 0.6983, 0.4045, 0.0712], ["Si", 0.7983, 0.1035, 0.0709], ["Si", 0.9024, 0.8037, 0.069], ["Si", 0.0002, 0.5029, 0.0711], ["C", 0.1431, 0.0488, 0.034], ["C", 0.4501, 0.1484, 0.036], ["C", 0.3527, 0.4447, 0.0366], ["C", 0.6504, 0.5548, 0.0347], ["C", 0.5507, 0.8507, 0.0348], ["C", 0.8482, 0.957, 0.034], ["C", 0.7464, 0.2566, 0.0364], ["C", 0.0494, 0.3505, 0.0378], ["C", 0.9527, 0.6531, 0.0325], ["C", 0.248, 0.7425, 0.0344], ["Si", 0.9837, 0.0353, 0.9978], ["Si", 0.3002, 0.0928, 0.0028], ["Si", 0.205, 0.3802, 0.0037], ["Si", 0.4992, 0.4995, 0.0014], ["Si", 0.3994, 0.795, 0.0015], ["Si", 0.6974, 0.9082, 0.9992], ["Si", 0.5984, 0.2045, 0.0015], ["Si", 0.8942, 0.3204, 0.0035], ["Si", 0.7975, 0.609, 0.9985], ["Si", 0.1139, 0.6648, 0.9969], ["O", 0.113, 0.923, 0.7275], ["Y", 0.4293, 0.7132, 0.6254], ["Si", 0.4417, 0.6814, 0.7714], ["O", 0.493, 0.0196, 0.8212], ["Si", 0.7965, 0.8682, 0.5291], ["Si", 0.863, 0.5625, 0.7855], ["N", 0.7455, 0.761, 0.9666], ["Si", 0.5996, 0.3764, 0.5898], ["O", 0.1081, 0.7373, 0.9505], ["O", 0.1002, 0.438, 0.6886], ["O", 0.2755, 0.0586, 0.7715], ["Si", 0.3707, 0.1263, 0.8072], ["O", 0.9112, 0.7853, 0.8936], ["O", 0.5667, 0.4421, 0.8374], ["O", 0.5599, 0.7749, 0.7504], ["O", 0.7329, 0.3668, 0.6249], ["O", 0.5919, 0.2258, 0.5674], ["O", 0.1722, 0.1778, 0.7045], ["O", 0.8078, 0.8124, 0.7114], ["O", 0.742, 0.2473, 0.4488], ["Si", 0.9724, 0.6502, 0.572], ["O", 0.5485, 0.3517, 0.9767], ["O", 0.6684, 0.6394, 0.8901], ["O", 0.4521, 0.0429, 0.9015], ["O", 0.729, 0.6302, 0.8077], ["N", 0.4707, 0.4429, 0.6202], ["O", 0.2265, 0.741, 0.447], ["O", 0.287, 0.4677, 0.5566], ["O", 0.5591, 0.2252, 0.6821], ["Si", 0.0944, 0.2093, 0.578], ["O", 0.749, 0.0968, 0.6379], ["O", 0.8286, 0.7194, 0.5542], ["Si", 0.6418, 0.8004, 0.7056], ["N", 0.067, 0.6986, 0.6932], ["O", 0.0167, 0.3359, 0.4484], ["O", 0.1576, 0.0549, 0.4472], ["O", 0.1265, 0.2785, 0.5317], ["O", 0.6969, 0.1477, 0.8554], ["Si", 0.0959, 0.914, 0.551], ["O", 0.8834, 0.9722, 0.4465], ["Y", 0.8343, 0.2268, 0.8049], ["O", 0.2525, 0.2375, 0.9768], ["O", 0.0329, 0.5395, 0.5375], ["O", 0.4792, 0.517, 0.7565], ["O", 0.3136, 0.8144, 0.6739], ["O", 0.6022, 0.6732, 0.673], ["O", 0.7124, 0.8493, 0.4833], ["O", 0.9407, 0.186, 0.9766], ["O", 0.9417, 0.2468, 0.6674], ["O", 0.4184, 0.2734, 0.7894], ["Si", 0.2065, 0.7941, 0.7124], ["O", 0.8473, 0.4602, 0.9758], ["O", 0.225, 0.8885, 0.5199], ["Si", 0.294, 0.0288, 0.8852], ["O", 0.6485, 0.0586, 0.9763], ["O", 0.2068, 0.4665, 0.4739], ["Si", 0.9234, 0.7013, 0.7244], ["O", 0.9278, 0.2244, 0.5839], ["Si", 0.6083, 0.6039, 0.8427], ["Si", 0.5995, 0.4914, 0.4998], ["O", 0.6695, 0.335, 0.7629], ["Si", 0.7512, 0.7741, 0.9096], ["O", 0.4713, 0.6847, 0.8239], ["Si", 0.5869, 0.0321, 0.8672], ["Si", 0.8376, 0.2306, 0.6274], ["O", 0.8295, 0.5518, 0.7295], ["O", 0.9146, 0.4277, 0.8083], ["Si", 0.105, 0.2824, 0.671], ["O", 0.6495, 0.4761, 0.5492], ["N", 0.6802, 0.5581, 0.4567], ["Si", 0.5646, 0.0602, 0.5683], ["O", 0.5062, 0.028, 0.6173], ["O", 0.4486, 0.0259, 0.5331], ["O", 0.2781, 0.1534, 0.8507], ["O", 0.3467, 0.9447, 0.9785], ["O", 0.0006, 0.1302, 0.7718], ["N", 0.183, 0.2951, 0.6196], ["O", 0.4406, 0.7684, 0.5588], ["Si", 0.3015, 0.4271, 0.6075], ["O", 0.9658, 0.6932, 0.7759], ["Y", 0.6269, 0.4345, 0.6937], ["Si", 0.1315, 0.0774, 0.7457], ["O", 0.2906, 0.7222, 0.7541], ["Si", 0.0881, 0.5719, 0.6574], ["Si", 0.5951, 0.0824, 0.6598], ["O", 0.9505, 0.9348, 0.5262], ["Si", 0.5345, 0.3877, 0.7885], ["O", 0.4472, 0.8347, 0.4729], ["O", 0.6651, 0.8988, 0.8872], ["O", 0.1285, 0.0474, 0.5807], ["O", 0.9675, 0.5719, 0.6199], ["O", 0.2389, 0.5687, 0.6326], ["O", 0.0791, 0.7765, 0.5808], ["Si", 0.1611, 0.4402, 0.523], ["O", 0.7017, 0.9693, 0.5587], ["O", 0.5939, 0.9509, 0.6911], ["N", 0.4612, 0.4349, 0.4766], ["O", 0.4475, 0.6468, 0.9767], ["Si", 0.3909, 0.8724, 0.5217], ["N", 0.1735, 0.921, 0.8887], ["O", 0.4493, 0.1469, 0.4476], ["Si", 0.0487, 0.8512, 0.9177], ["O", 0.1587, 0.5136, 0.9765], ["O", 0.9855, 0.9595, 0.9519], ["O", 0.9553, 0.6533, 0.4488]]}, "definitions": "The barrier for holes is the channel's valence edge less the insulator's, and that for electrons is the insulator's conduction edge less the channel's. By our own rule, the glass's valence edge passes over one filled level for every 20 anions, which in oxides usually puts it 0.2 to 0.7 eV under the highest, and with nitrogen can put it further. Its conduction edge passes over up to as many empty levels that are spread over fewer than ten atoms.", "run_times": ["r²SCAN and HSE06 on the channel's crystal in our DFT code (8 atoms): 9 s on 16 vCPUs (AMD EPYC).", "melt, quench and vibrations of the glass with PET-MAD, 6 runs (114 atoms): 2,465 to 4,131 s each on 4 vCPUs (AMD EPYC).", "r²SCAN relaxation of the glass in our DFT code, 6 runs (114 atoms): 252 to 622 s each on 16 vCPUs (Intel Xeon).", "levels of the glass in our DFT code, once with HSE06 and twice with dielectric-dependent PBE0, 6 runs (114 atoms): 255 to 846 s each on 16 vCPUs (Intel Xeon).", "melt and quench of the insulator on the channel with PET-MAD, 10 runs (235 atoms): 722 to 1,293 s each on 16 vCPUs (AMD EPYC, Intel Xeon).", "r²SCAN relaxation of the stack in our DFT code, 10 runs (235 atoms): 107 to 227 s each on 16 vCPUs (Intel Xeon)."]}